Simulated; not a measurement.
{"formula": "YCd3", "space_group": "Cmcm", "property": "plasma frequency and Fermi velocity", "method": {"name": "r²SCAN", "program": "The DFT code and BoltzTraP2 26.3.1", "known_error": "In our tests on 28 metals, its plasma frequencies missed the measured ones by 13% in the median and were mostly too high, most of all in the magnets Fe and FeSn, at 1.7 and 2.6 times the measured."}, "notes": ["BoltzTraP2 interpolated the bands from 1255 irreducible k-points. The sums over the Fermi surface are at 300 K, without spin–orbit coupling. The plasma frequency is Drude's, unscreened. All electrons are taken to have one mean free path λ, which isn't calculated. Correlations that make electrons heavier are left out."], "values": {"plasma_frequency_eV": 4.64, "rms_fermi_velocity_1e5_m_per_s": 6.51, "resistivity_times_mean_free_path_1e-16_ohm_m2": 15.8, "lowest_plasma_frequency_eV": 3.99, "highest_plasma_frequency_eV": 5.3, "resistivity_times_mean_free_path_along_best_axis_1e-16_ohm_m2": 11.9, "resistivity_times_mean_free_path_along_worst_axis_1e-16_ohm_m2": 20.0}, "structure": {"cell": {"a": 7.044, "b": 10.934, "c": 4.845}, "sites": [["Y", "4c", 0, 0.1389, 0.25], ["Cd", "4c", 0, 0.6732, 0.25], ["Cd", "8g", 0.2153, 0.4076, 0.25]], "relaxed_in": "r²SCAN", "starting_structure": "a measured one from the Crystallography Open Database"}, "ground_state": {"method": "r²SCAN", "program": "dft", "energy_above_hull_meV_per_atom": 0, "magnetic_order": "none"}, "notes_on_the_results": {"notes": ["The plasma frequency is 5.30 eV along c, 4.55 along b and 3.99 along a, with a root mean square of 4.64. On their own k-mesh, these sums have 0.45 states per eV and atom at the Fermi level.", "The resistivity times λ is 11.9 × 10⁻¹⁶ Ω m² along c, 17.8 along b and 20.0 along a, with a harmonic mean of 15.8."]}, "run_times": {"this_property": ["r²SCAN single point with band energies (8 atoms, 252 k-points, bands at 80 k-points): 24 s on 4 vCPUs (AMD EPYC).", "r²SCAN single point with band energies, 6 runs (8 atoms, 252 k-points): from 9 s (bands at 195 k-points) to 26 s (bands at 1,255 k-points) on 16 vCPUs (AMD EPYC), summing to 1.7 min.", "BoltzTraP2, band interpolation and Boltzmann transport, 4 runs (8 atoms): from 7 s (5 bands, 80 irreducible k-points) to 17 s (6 bands, 1,255 irreducible k-points) on 4 vCPUs (AMD EPYC), summing to 44 s.", "Together these used 32 vCPU-minutes."]}}